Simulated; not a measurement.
{"material": "amorphous SiO₂/largely crystalline HfO₂ with an oxide layer of 75% Nd and 25% Dy", "family": "dipole layers between amorphous silica and largely crystalline hafnia", "design": {"dopant": "Dy", "codopant": "Nd", "share": 75}, "added_cations_1e14_per_cm2": {"Dy": 1.81, "Nd": 5.44}, "method": "Learned potentials made this structure. NEP89 quenched the two films, and PET-MAD relaxed them, and then, with every mass set to 25 u, melted the middle of the stack at 5000 K, held it at 3200 K for 4.5 ps, cooled it to 1400 K in 9 ps and then to 100 K, and relaxed it. r²SCAN in our DFT code at 500 eV (PAW, Γ point, dipole correction) then relaxed it for up to 12 steps, towards 0.12 eV/Å. Atoms tagged 0 stayed where the potentials put them, and those tagged 2 moved as one body. The undoped stacks' and crystalline oxides' values were calculated beforehand in our DFT code, with the same PAW files. A threshold shift is the vacuum step of a blank, which is the same stack with a layer of HfO₂, less this stack's. The learned potential is poor for open 4f shells, so it melted Y in place of Dy, and only the DFT relaxation tells the two apart. There Dy is trivalent, with its 4f electrons held in the core, so their levels are left out of the gap. The learned potential is poor for open 4f shells, so it melted La in place of Nd, and only the DFT relaxation tells the two apart. There Nd is trivalent, with its 4f electrons held in the core, so their levels are left out of the gap.", "check_against_measurements": "This method missed its check: for six elements, differences between mean shifts were 0.32 V off, where 0.25 was allowed and predicting no change gives 0.44. That supports a large change's direction, and not its size. The other quantities are unchecked. Measured with Dy alone, in other stacks: about −0.25 V from a 1 nm cap, of which an unknown share reached the interface (Van Elshocht et al., Journal of Vacuum Science and Technology B 27, 209, 2009). No measured shift was compared for Nd.", "limits": "There is no silicon channel, gate metal or fixed charge, and the layer was put at the interface by hand. The potentials have no explicit long-range electrostatics. PET-MAD's energies favour large dipoles more than r²SCAN's do, so it probably exaggerates differences between layers. The slab's free faces can set its gap. The melt's height is fixed by an assumed volume for each oxide, which the added thickness mostly repeats.", "note": "This is one small glass. Its step scatters from glass to glass by 0.6 to 1.2 V, depending on the layer, so only the mean of many is a prediction. A state's shares are as our DFT code divides it among the atoms, and another division would give other shares.", "caution": "Some of these results are doubtful; see the notes after them.", "zero_of_the_shifts": "The blank only adds HfO₂ to HfO₂, which should shift nothing, yet its vacuum step lies 0.26 ± 0.05 V from that of the stack with no layer, for an unknown cause. So the zero of these shifts is unsure by about that much, and those from the blank were mostly more negative than the measured ones.", "threshold_shift_of_all_cells_V": {"mean": -0.584, "standard_error": 0.072, "cells": 128, "mean_from_the_stack_with_no_layer": -0.319}, "r2SCAN": {"vacuum_step_hafnia_less_silica_eV": 0.971, "slab_gap_eV": 2.939, "highest_filled_state_shares": {"O": 0.96, "Si": 0.0, "Hf": 0.04, "Dy": 0.0, "Nd": 0.0}, "lowest_empty_state_shares": {"O": 0.61, "Si": 0.14, "Hf": 0.01, "Dy": 0.0, "Nd": 0.24}, "threshold_shift_V": -2.322, "largest_force_left_eV_per_angstrom": 0.086, "dopants": {"Dy": {"effective_coordination_number": 4.69, "oxygen_bond_angstrom": 2.228, "share_of_its_oxygens_on_Si": 0.64, "share_of_its_oxygens_on_Hf": 0.55}, "Nd": {"effective_coordination_number": 5.07, "oxygen_bond_angstrom": 2.388, "share_of_its_oxygens_on_Si": 0.53, "share_of_its_oxygens_on_Hf": 0.7}}, "Si_O_Si_bridges": 38, "oxygens_on_one_Si": 20, "O_O_bonds": 0}, "structure_from_the_learned_potentials": {"cell_angstrom": [10.5, 10.5, 29.0], "elements": "O O O O Si O O Si O Si O Si O O O O O Si Si O O Si Si Si O Si O O O Si O O O Si Si O O O Si O Si O O Si O Si O O Si O O O O O Si O O O O O O Si O Si Si O O O Si O O Si O O Hf O O O O O Hf O Hf Hf O O O Hf Hf O Hf Hf O O Hf Hf O O O O O O O O O Hf O O Hf Hf O O O O O O O Hf O O O Hf Hf Hf O Hf Hf O O O Hf O O O Hf O O O Hf O Hf O Hf O O O Dy O O Nd Nd O O O O O Nd Dy O O O Nd Nd Nd", "tags": "11101010110011101010101001111111010100000111000000000001100111001111000111221212221211212222211111112212122121221211212111211122221221122111212211111111111111111111", "positions_angstrom": [[2.153, 6.968, 9.38], [7.718, 7.871, 9.797], [9.333, 0.488, 14.396], [5.884, 2.443, 5.367], [9.757, 1.841, 13.603], [0.564, 1.267, 5.282], [6.185, 2.087, 16.102], [8.22, 1.629, 8.167], [9.077, 5.916, 8.923], [2.378, 5.595, 10.163], [4.979, 0.571, 7.132], [3.121, 4.092, 7.55], [0.014, 0.545, 19.188], [6.889, 4.484, 15.089], [1.998, 9.14, 17.785], [8.508, 2.124, 5.127], [9.45, 4.454, 16.108], [9.2, 8.319, 5.744], [2.738, 7.893, 8.224], [8.0, 7.351, 5.138], [5.619, 1.228, 9.477], [5.835, 0.018, 8.385], [8.159, 7.707, 11.402], [1.862, 1.843, 8.644], [3.276, 1.653, 5.498], [4.343, 9.061, 10.152], [8.478, 1.764, 9.737], [3.3, 4.761, 9.016], [9.07, 6.292, 11.471], [2.223, 5.111, 14.212], [0.851, 5.138, 10.35], [9.03, 8.887, 11.998], [7.012, 6.582, 7.415], [9.735, 5.351, 10.304], [3.934, 6.487, 6.037], [3.134, 9.203, 9.069], [9.583, 1.3, 7.364], [5.411, 6.386, 5.342], [4.66, 1.943, 6.317], [0.157, 7.94, 5.095], [6.974, 6.236, 5.814], [0.638, 2.312, 14.333], [3.101, 1.823, 9.679], [9.786, 2.295, 10.554], [1.915, 0.639, 7.552], [9.534, 1.0, 5.76], [1.792, 3.168, 7.682], [2.84, 7.321, 5.177], [8.152, 7.243, 8.375], [7.395, 0.229, 7.979], [2.162, 9.77, 5.292], [4.149, 7.168, 7.478], [7.429, 4.682, 5.496], [3.195, 5.057, 6.262], [1.643, 8.293, 5.674], [10.022, 1.612, 11.98], [4.497, 7.699, 10.922], [9.048, 9.944, 5.493], [7.467, 2.858, 7.409], [9.276, 3.85, 10.697], [4.886, 2.536, 11.509], [4.91, 10.138, 14.224], [4.41, 3.12, 7.406], [1.981, 0.748, 5.907], [4.401, 1.359, 10.543], [0.572, 1.988, 9.618], [5.586, 9.131, 9.084], [4.21, 10.354, 11.12], [7.337, 3.072, 5.801], [9.196, 7.953, 7.347], [1.437, 8.235, 7.271], [9.225, 7.669, 16.945], [1.823, 10.473, 15.276], [0.463, 8.616, 20.255], [2.195, 0.563, 23.477], [0.442, 6.962, 23.901], [9.354, 9.213, 17.546], [2.198, 9.81, 21.893], [8.732, 4.189, 18.494], [5.696, 9.817, 21.889], [9.194, 0.564, 23.475], [5.695, 7.29, 22.09], [9.279, 9.496, 19.624], [5.695, 0.567, 23.474], [7.375, 8.748, 20.22], [5.659, 9.862, 18.294], [5.695, 2.04, 22.084], [4.929, 1.054, 17.233], [7.446, 8.404, 22.373], [7.446, 4.522, 23.846], [5.694, 5.816, 23.478], [0.446, 3.15, 22.375], [3.946, 4.521, 23.85], [8.372, 6.995, 18.195], [7.62, 3.586, 16.763], [4.827, 6.848, 12.678], [8.62, 1.899, 17.372], [0.179, 5.775, 19.15], [5.902, 4.314, 17.782], [6.916, 7.568, 12.469], [0.445, 4.52, 23.846], [9.196, 7.285, 22.08], [2.56, 4.468, 18.194], [7.448, 6.964, 23.9], [4.317, 6.802, 16.989], [7.446, 3.154, 22.372], [2.195, 7.282, 22.087], [0.635, 2.826, 17.805], [3.944, 8.402, 22.377], [9.277, 2.275, 19.268], [7.445, 9.772, 23.848], [0.444, 9.769, 23.844], [7.565, 3.117, 20.345], [2.195, 2.033, 22.086], [5.658, 1.839, 18.995], [3.906, 8.636, 20.175], [3.943, 6.962, 23.905], [5.825, 3.895, 19.75], [9.196, 2.036, 22.086], [1.968, 5.35, 15.839], [6.767, 5.755, 19.882], [2.15, 2.846, 19.324], [3.944, 3.153, 22.375], [0.566, 4.937, 17.391], [4.568, 8.638, 13.702], [2.24, 9.641, 19.636], [2.194, 5.813, 23.479], [5.694, 4.568, 21.891], [3.944, 1.713, 23.901], [3.946, 9.771, 23.85], [2.547, 1.739, 14.752], [7.444, 1.714, 23.899], [9.192, 9.813, 21.89], [8.463, 7.728, 15.483], [6.186, 0.144, 19.996], [9.196, 4.562, 21.889], [0.445, 1.711, 23.904], [2.905, 0.981, 19.096], [8.838, 5.642, 19.788], [8.558, 2.941, 13.644], [9.195, 5.816, 23.472], [3.4, 2.203, 16.515], [0.446, 8.399, 22.372], [2.197, 4.562, 21.894], [0.824, 5.22, 13.462], [3.178, 3.752, 14.262], [4.001, 4.653, 16.591], [6.414, 0.104, 13.844], [4.049, 0.951, 13.696], [5.415, 4.418, 10.366], [9.065, 5.341, 14.126], [0.404, 3.061, 20.311], [3.946, 3.381, 20.273], [8.058, 0.664, 19.806], [3.422, 5.448, 11.357], [3.332, 6.321, 13.948], [5.697, 7.47, 18.719], [8.11, 9.274, 13.912], [0.15, 6.96, 16.666], [5.868, 5.104, 12.316], [4.626, 10.052, 15.835], [6.133, 2.74, 13.778], [0.107, 0.622, 16.703], [2.708, 8.144, 15.948]]}, "structure_after_r2SCAN": {"cell_angstrom": [10.5, 10.5, 29.0], "elements": "O O O O Si O O Si O Si O Si O O O O O Si Si O O Si Si Si O Si O O O Si O O O Si Si O O O Si O Si O O Si O Si O O Si O O O O O Si O O O O O O Si O Si Si O O O Si O O Si O O Hf O O O O O Hf O Hf Hf O O O Hf Hf O Hf Hf O O Hf Hf O O O O O O O O O Hf O O Hf Hf O O O O O O O Hf O O O Hf Hf Hf O Hf Hf O O O Hf O O O Hf O O O Hf O Hf O Hf O O O Dy O O Nd Nd O O O O O Nd Dy O O O Nd Nd Nd", "tags": "11101010110011101010101001111111010100000111000000000001100111001111000111221212221211212222211111112212122121221211212111211122221221122111212211111111111111111111", "positions_angstrom": [[2.131, 6.995, 9.379], [7.718, 7.895, 9.778], [9.295, 0.559, 14.375], [5.884, 2.443, 5.367], [9.7, 1.924, 13.589], [0.564, 1.267, 5.282], [6.126, 2.163, 15.971], [8.22, 1.629, 8.167], [9.052, 5.913, 8.904], [2.321, 5.611, 10.146], [4.979, 0.571, 7.132], [3.121, 4.092, 7.55], [-0.084, 0.642, 19.055], [6.82, 4.584, 14.98], [1.844, 9.308, 17.664], [8.508, 2.124, 5.127], [9.364, 4.571, 15.994], [9.2, 8.319, 5.744], [2.737, 7.905, 8.231], [8.0, 7.351, 5.138], [5.627, 1.222, 9.469], [5.835, 0.018, 8.385], [8.128, 7.746, 11.395], [1.862, 1.843, 8.644], [3.276, 1.653, 5.498], [4.345, 9.066, 10.147], [8.492, 1.744, 9.73], [3.267, 4.793, 8.997], [9.012, 6.311, 11.447], [2.079, 5.251, 14.149], [0.801, 5.15, 10.289], [8.999, 8.931, 11.976], [7.012, 6.582, 7.415], [9.69, 5.359, 10.301], [3.934, 6.487, 6.037], [3.145, 9.22, 9.051], [9.583, 1.3, 7.364], [5.411, 6.386, 5.342], [4.66, 1.943, 6.317], [0.157, 7.94, 5.095], [6.974, 6.236, 5.814], [0.551, 2.425, 14.336], [3.115, 1.842, 9.662], [9.785, 2.302, 10.551], [1.915, 0.639, 7.552], [9.534, 1.0, 5.76], [1.792, 3.168, 7.682], [2.84, 7.321, 5.177], [8.152, 7.243, 8.375], [7.395, 0.229, 7.979], [2.162, 9.77, 5.292], [4.149, 7.168, 7.478], [7.429, 4.682, 5.496], [3.195, 5.057, 6.262], [1.643, 8.293, 5.674], [10.026, 1.641, 11.98], [4.469, 7.684, 10.887], [9.048, 9.944, 5.493], [7.467, 2.858, 7.409], [9.257, 3.85, 10.655], [4.904, 2.552, 11.489], [4.854, 10.263, 14.146], [4.41, 3.12, 7.406], [1.981, 0.748, 5.907], [4.414, 1.372, 10.532], [0.576, 1.992, 9.613], [5.585, 9.125, 9.071], [4.211, 10.366, 11.102], [7.337, 3.072, 5.801], [9.196, 7.953, 7.347], [1.437, 8.235, 7.271], [9.135, 7.798, 16.838], [1.79, 10.598, 15.195], [0.325, 8.753, 20.13], [2.074, 0.725, 23.351], [0.322, 7.124, 23.775], [9.238, 9.376, 17.345], [2.078, 9.972, 21.766], [8.678, 4.321, 18.357], [5.575, 9.979, 21.763], [9.074, 0.726, 23.349], [5.575, 7.452, 21.964], [9.145, 9.6, 19.466], [5.574, 0.729, 23.347], [7.239, 8.893, 20.096], [5.584, 9.992, 18.189], [5.574, 2.202, 21.957], [4.863, 1.172, 17.137], [7.326, 8.566, 22.247], [7.325, 4.684, 23.72], [5.574, 5.978, 23.352], [0.326, 3.312, 22.249], [3.826, 4.683, 23.723], [8.307, 7.188, 18.13], [7.547, 3.686, 16.664], [4.759, 6.946, 12.712], [8.546, 2.007, 17.242], [0.052, 5.897, 19.081], [5.8, 4.39, 17.64], [6.881, 7.61, 12.441], [0.325, 4.682, 23.72], [9.075, 7.447, 21.954], [2.426, 4.594, 18.081], [7.328, 7.126, 23.774], [4.194, 6.972, 16.926], [7.326, 3.316, 22.246], [2.075, 7.444, 21.961], [0.544, 2.908, 17.694], [3.824, 8.564, 22.251], [9.197, 2.393, 19.143], [7.325, 9.934, 23.722], [0.323, 9.931, 23.717], [7.471, 3.303, 20.201], [2.075, 2.195, 21.959], [5.57, 1.97, 18.877], [3.787, 8.774, 20.034], [3.823, 7.124, 23.779], [5.713, 4.036, 19.622], [9.076, 2.198, 21.959], [1.847, 5.522, 15.762], [6.621, 5.902, 19.698], [2.052, 2.968, 19.22], [3.824, 3.315, 22.248], [0.443, 5.067, 17.323], [4.5, 8.77, 13.599], [2.09, 9.782, 19.518], [2.074, 5.975, 23.352], [5.574, 4.73, 21.765], [3.824, 1.875, 23.775], [3.826, 9.933, 23.724], [2.484, 1.868, 14.695], [7.324, 1.876, 23.772], [9.072, 9.975, 21.764], [8.381, 7.737, 15.359], [6.101, 0.291, 19.891], [9.076, 4.724, 21.763], [0.325, 1.873, 23.778], [2.809, 1.103, 19.005], [8.705, 5.765, 19.687], [8.474, 2.995, 13.555], [9.074, 5.978, 23.346], [3.343, 2.337, 16.435], [0.326, 8.561, 22.246], [2.077, 4.724, 21.768], [0.685, 5.342, 13.387], [3.05, 3.904, 14.195], [3.884, 4.823, 16.515], [6.365, 0.202, 13.738], [4.01, 1.095, 13.638], [5.265, 4.493, 10.465], [8.905, 5.446, 14.07], [0.3, 3.176, 20.188], [3.834, 3.528, 20.141], [7.968, 0.8, 19.681], [3.333, 5.456, 11.358], [3.183, 6.48, 13.875], [5.496, 7.66, 18.703], [8.065, 9.367, 13.884], [0.074, 7.105, 16.601], [5.775, 5.178, 12.394], [4.564, 10.141, 15.746], [6.098, 2.8, 13.738], [0.055, 0.735, 16.65], [2.602, 8.277, 15.88]]}, "notes_on_the_results": {"known_limit": "Where our DFT code holds a lanthanide's 4f shell in the core, it uses pslibrary's PAW files with an added f projector. That projector was set by agreement with VASP, so a repeat in VASP isn't wholly independent. "}, "run_times": ["melt and quench of 2 cells with the learned potential PET-MAD, 64 runs (164 atoms): 2,217 to 6,336 s each on 4 vCPUs (AMD EPYC, Intel Xeon).", "r²SCAN relaxation in our DFT code, 128 runs (164 atoms): 153 to 1,060 s each on 16 vCPUs (AMD EPYC, Intel Xeon).", "HSE06 single point in our DFT code, 4 runs (164 atoms): 430 to 1,171 s each on 16 vCPUs (AMD EPYC, Intel Xeon)."]}